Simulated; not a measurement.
{"formula": "TiO1.875Se0.125", "space_group": "Pbca", "property": "random alloy", "of": {"alloy": "Ti(O1-xSex)2", "x": 0.062}, "method": {"name": "r²SCAN on a special quasirandom cell of 96 atoms, at 0 K and without the entropy of mixing; the gap is HSE06's without spin–orbit coupling, self-consistent on one k-point, plus what a dense mesh adds in the end members, and with degenerate band edges averaged", "program": "The DFT code, and icet 4.0 for the arrangement", "known_error": "In our tests on 25 oxides of early transition metals to which it gave 2 to 4 eV, HSE06 missed the measured gap, mostly an edge of absorption, by 0.4 eV on average, and was usually too wide."}, "notes": ["In our tests two codes' mixing energies differed by up to 1.3 meV per atom, which here would be 0.03 eV in the interaction parameter.", "The cell holds only 4 Se atoms, so it is a rough stand-in for a random alloy.", "The distances are means over each shared site's 3 nearest atoms.", "Se is spread evenly over 2 kinds of site, though real atoms may prefer one.", "The formation energy is relative to ω-Ti (lower in r²SCAN than its usual form), O₂ molecules and trigonal Se.", "The TiO₂ on the hull lies 14 meV per atom below its usual form, which is in space group P4_2/mnm (COD 9001681)."], "values": {"band_gap_eV": 2.16, "band_gap_with_spin_orbit_eV": 2.14, "gap_type": null, "bowing_at_this_x_eV": null, "end_members_gaps_in_this_structure_eV": {"TiO2": 3.87}, "mixing_energy_meV_per_atom": 98.3, "interaction_parameter_eV_per_shared_site": 2.516, "formation_energy_eV_per_atom": -3.087, "density_g_per_cm3": 4.23, "volume_Å3_per_atom": 11.48, "volume_above_vegards_law_percent": 1.7, "mean_nearest_neighbour_distances_Å": {"Ti–O": 2.0, "Ti–Se": 2.41}}, "structure": {"cell": {"a": 5.245, "b": 9.435, "c": 5.577}, "sites": [["Ti", "8c", 0.1377, 0.1283, 0.0918], [{"O": 0.938, "Se": 0.062}, "8c", 0.042, 0.7311, 0.1064], [{"O": 0.938, "Se": 0.062}, "8c", 0.179, 0.5086, 0.3462]], "relaxed_in": "r²SCAN", "starting_structure": "one between the relaxed TiO2 and TiSe2, both begun in the structure of TiO2, which is a measured one from the Crystallography Open Database"}, "ground_state": {"method": "r²SCAN", "program": "dft", "energy_above_hull_meV_per_atom": 112}, "notes_on_the_results": {"notes": ["The valence top has only 28% of its weight at Γ. So the gap is neither direct nor indirect, and may be that of an impurity level within TiO2's gap.", "The gap with spin–orbit coupling is HSE06's, less the 0.02 eV that the coupling takes from r²SCAN's gap in this cell.", "The bowing has no value, since the end members' structures differ too much. Taken as they stand, the gaps would give 26.10 eV.", "That figure is of the gap at Γ, which is 3.87 eV in TiO2 and 0.92 in TiSe2.", "In the form that it relaxes to, TiSe2 has a gap of 0.71 eV.", "TiSe2 keeps this space group, but differs much from TiO2 in its atoms' places or its cell's shape, and the mixing energy and Vegard's law are taken from that form.", "Among measured and predicted phases the hull is of TiO2 (I4_1/amd) and TiSe2 (P-3m1), and lies 14 meV per atom below those end members.", "The structure is the supercell's average, in TiO2's symmetry, and the atoms lie up to 0.62 Å from its sites. A learned potential took the relaxation's first steps, and DFT finished it."]}, "run_times": {"this_property": ["r²SCAN single point, 2 runs (24 atoms): 13 s (150 k-points) and 14 s (36 k-points, spin-polarised) on 4 vCPUs (AMD EPYC).", "r²SCAN relaxation (24 atoms, 36 k-points, 6 steps): 9 s on 16 vCPUs (AMD EPYC).", "r²SCAN single point with band energies (24 atoms, 36 k-points, bands at 70 k-points): 9 s on 16 vCPUs (AMD EPYC).", "r²SCAN single point with band energies (24 atoms, 36 k-points, bands at 4 k-points): 7 s on 4 vCPUs (AMD EPYC).", "The learned potential PET-MAD, first guess at the structure, which DFT may not use (24 atoms): 20 s on 4 vCPUs (AMD EPYC).", "r²SCAN single point, 6 runs (24 atoms): from 16 s (24 k-points, light settings) to 46 s (32 k-points) on 4 vCPUs (Intel Xeon), summing to 3.1 min.", "r²SCAN single point, 3 runs (24 atoms): from 10 s (90 k-points) to 27 s (96 k-points) on 16 vCPUs (Intel Xeon), summing to 56 s.", "r²SCAN relaxation, 4 runs: from 10 s (24 atoms, 18 k-points, 2 steps) to 87 s (96 atoms, 2×2×2 k-mesh, 7 steps) on 16 vCPUs (Intel Xeon), summing to 2.6 min.", "r²SCAN single point with band energies, 3 runs: from 14 s (24 atoms, 48 k-points, bands at 22 k-points) to 41 s (24 atoms, 48 k-points, bands at 71 k-points) on 16 vCPUs (Intel Xeon), summing to 72 s.", "r²SCAN single point with band energies, 2 runs (24 atoms, 4 k-points, bands at 4 k-points): 9 to 20 s each on 4 vCPUs (Intel Xeon).", "The learned potential PET-MAD, relaxations of the shaken end members, with the choice of their supercell (96 atoms): 36 s on 4 vCPUs (Intel Xeon).", "HSE06 single point with band energies, 3 runs (24 atoms, bands at 4 k-points): from 41 s to 1.8 min (both of those: 4 k-points) on 16 vCPUs (Intel Xeon), summing to 3.1 min.", "HSE06 single point with band energies (24 atoms, 32 k-points, bands at 4 k-points): 66 s on 32 vCPUs (Intel Xeon).", "icet and the learned potential PET-MAD, search for a special quasirandom structure, and its relaxation to start DFT from (96 atoms): 65 s on 4 vCPUs (Intel Xeon).", "r²SCAN+SOC single point with band energies (24 atoms, 4 k-points, bands at 4 k-points): 22 s on 4 vCPUs (Intel Xeon).", "r²SCAN+SOC single point with band energies, 2 runs: 22 s (24 atoms, 4 k-points, bands at 4 k-points) and 46 s (96 atoms, 1 k-point, bands at 1 k-point) on 16 vCPUs (Intel Xeon).", "HSE06 single point with unfolded bands (96 atoms, 1 k-point, bands at 2 k-points): 13 min on 16 vCPUs (Intel Xeon).", "Together these used 6.9 vCPU-hours.", "Its runs, timed or not, include those on its pure end members."]}}